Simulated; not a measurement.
{"material": "amorphous SiO₂/largely crystalline HfO₂ with an oxide layer of 75% Ta and 25% In", "family": "dipole layers between amorphous silica and largely crystalline hafnia", "design": {"dopant": "In", "codopant": "Ta", "share": 75}, "added_cations_1e14_per_cm2": {"In": 1.81, "Ta": 5.44}, "method": "Learned potentials made this structure. NEP89 quenched the two films, and PET-MAD relaxed them, and then, with every mass set to 25 u, melted the middle of the stack at 5000 K, held it at 3200 K for 4.5 ps, cooled it to 1400 K in 9 ps and then to 100 K, and relaxed it. r²SCAN at 500 eV (PAW, Γ point, dipole correction) then relaxed it for up to 12 steps, towards 0.12 eV/Å. Atoms tagged 0 stayed where the potentials put them, and those tagged 2 moved as one body. The undoped stacks' and crystalline oxides' values were calculated beforehand in the DFT code, with the same PAW files. A threshold shift is the vacuum step of a blank, which is the same stack with a layer of HfO₂, less this stack's.", "check_against_measurements": "This method missed its check: for six elements, differences between mean shifts were 0.32 V off, where 0.25 was allowed and predicting no change gives 0.44. That supports a large change's direction, and not its size. The other quantities are unchecked. No measured shift was compared for In.", "limits": "There is no silicon channel, gate metal or fixed charge, and the layer was put at the interface by hand. The potentials have no explicit long-range electrostatics. PET-MAD's energies favour large dipoles more than r²SCAN's do, so it probably exaggerates differences between layers. The slab's free faces can set its gap. The melt's height is fixed by an assumed volume for each oxide, which the added thickness mostly repeats.", "note": "This is one small glass. Its step scatters from glass to glass by 0.6 to 1.2 V, depending on the layer, so only the mean of many is a prediction. A state's shares are as the DFT code divides it among the atoms, and another division would give other shares.", "zero_of_the_shifts": "The blank only adds HfO₂ to HfO₂, which should shift nothing, yet its vacuum step lies 0.26 ± 0.05 V from that of the stack with no layer, for an unknown cause. So the zero of these shifts is unsure by about that much, and those from the blank were mostly more negative than the measured ones. This layer's mean shift is negative from the blank and positive from the stack with no layer, so the calculation doesn't show which way it moves a threshold.", "threshold_shift_of_all_cells_V": {"mean": -0.148, "standard_error": 0.063, "cells": 125, "mean_from_the_stack_with_no_layer": 0.108}, "r2SCAN": {"vacuum_step_hafnia_less_silica_eV": -0.77, "slab_gap_eV": 3.097, "highest_filled_state_shares": {"O": 0.94, "Si": 0.0, "Hf": 0.06, "Ta": 0.0, "In": 0.0}, "lowest_empty_state_shares": {"O": 0.5, "Si": 0.05, "Hf": 0.02, "Ta": 0.1, "In": 0.33}, "threshold_shift_V": -0.618, "largest_force_left_eV_per_angstrom": 0.068, "dopants": {"In": {"effective_coordination_number": 4.12, "oxygen_bond_angstrom": 2.079, "share_of_its_oxygens_on_Si": 0.62, "share_of_its_oxygens_on_Hf": 0.25}, "Ta": {"effective_coordination_number": 5.35, "oxygen_bond_angstrom": 1.961, "share_of_its_oxygens_on_Si": 0.15, "share_of_its_oxygens_on_Hf": 0.62}}, "Si_O_Si_bridges": 44, "oxygens_on_one_Si": 8, "O_O_bonds": 0}, "structure_from_the_learned_potentials": {"cell_angstrom": [10.5, 10.5, 30.0], "elements": "O O O Si O O Si Si O O O O O O Si O O Si Si O O O Si O O Si Si Si Si O O O Si Si O O O O O O O O O Si O Si O O O O O O Si Si Si O Si O Si O Si O O Si O Si Si O O O O O O O Hf O O O Hf O O O Hf O O O O Hf Hf Hf O Hf Hf Hf O Hf Hf O Hf O Hf Hf O O O Hf Hf O O O O O Hf O O O Hf O O O Hf Hf O Hf O Hf Hf O O O O O O O O O Hf O O O O O O O Ta O O Ta O O O O O O Ta Ta In In O O O O Ta O O O O O O Ta", "tags": "00101011101100111000011000001111010101111000110011001100011111110000110021212221121112122211212111211121221221111212221222212111111222112222121211111111111111111111111111", "positions_angstrom": [[1.993, 1.491, 9.082], [4.124, 2.274, 7.685], [2.243, 8.804, 12.648], [9.264, 4.665, 6.16], [8.679, 8.606, 10.002], [5.684, 2.677, 5.653], [4.934, 10.094, 9.754], [3.815, 4.247, 11.359], [8.873, 0.444, 10.914], [8.797, 4.752, 7.715], [7.258, 7.682, 12.095], [0.266, 5.755, 9.809], [2.145, 7.383, 8.145], [10.11, 0.345, 8.837], [6.57, 5.541, 10.521], [9.248, 10.157, 15.739], [4.841, 1.126, 10.341], [0.971, 0.713, 8.074], [4.201, 2.12, 6.079], [4.209, 0.537, 5.717], [8.827, 8.846, 6.17], [4.052, 2.918, 12.222], [8.783, 10.145, 9.443], [0.707, 1.694, 6.791], [6.186, 9.282, 6.15], [2.077, 8.446, 6.912], [9.853, 7.606, 6.48], [4.667, 9.713, 6.538], [4.832, 1.539, 11.946], [4.704, 8.607, 13.436], [8.178, 5.464, 11.04], [6.545, 4.454, 9.322], [0.854, 7.152, 9.109], [9.631, 4.793, 10.55], [7.365, 2.613, 7.784], [5.197, 5.164, 11.358], [4.688, 10.034, 8.126], [3.94, 9.178, 10.712], [10.145, 8.996, 12.452], [1.072, 8.149, 10.369], [3.935, 0.404, 12.688], [10.065, 7.369, 8.106], [2.804, 2.816, 5.506], [7.881, 3.848, 8.702], [6.297, 1.722, 12.553], [0.05, 5.443, 15.492], [1.689, 9.894, 7.517], [1.978, 3.761, 7.783], [10.491, 4.231, 11.786], [6.436, 6.996, 9.818], [3.549, 8.567, 6.237], [7.71, 10.076, 8.173], [3.733, 9.344, 12.332], [1.023, 5.085, 12.683], [2.926, 2.761, 8.652], [8.186, 3.61, 5.487], [1.425, 3.113, 6.398], [6.373, 9.567, 10.286], [9.343, 10.469, 12.39], [8.061, 10.005, 13.27], [7.204, 8.203, 10.597], [10.164, 1.021, 13.318], [7.723, 1.36, 17.266], [0.954, 8.136, 11.975], [9.304, 6.249, 5.744], [7.235, 2.443, 6.162], [7.643, 9.903, 6.563], [7.726, 0.898, 5.871], [9.046, 3.478, 9.78], [3.409, 3.724, 9.875], [0.268, 4.088, 5.827], [0.856, 7.983, 5.928], [8.278, 4.837, 24.46], [9.383, 8.346, 20.739], [1.734, 3.085, 24.084], [4.032, 1.254, 20.868], [8.276, 1.338, 24.456], [0.263, 10.086, 22.699], [9.649, 8.335, 22.985], [4.176, 3.126, 18.95], [9.303, 3.15, 18.898], [0.261, 3.087, 22.697], [5.462, 8.296, 19.157], [4.071, 6.736, 18.844], [9.48, 6.459, 18.92], [2.986, 10.092, 22.501], [4.115, 8.385, 20.838], [1.735, 10.086, 24.086], [1.735, 6.584, 24.08], [6.986, 6.585, 24.088], [6.743, 4.835, 20.581], [2.858, 3.005, 20.386], [4.401, 8.337, 22.983], [7.987, 10.218, 20.453], [3.029, 8.338, 24.452], [0.19, 1.47, 19.119], [7.975, 6.51, 20.402], [6.849, 8.25, 20.618], [6.982, 3.085, 24.085], [1.726, 0.257, 18.387], [7.816, 3.069, 20.401], [0.207, 4.763, 19.295], [0.586, 1.336, 24.512], [10.291, 1.942, 16.973], [3.029, 4.835, 24.451], [9.649, 1.336, 22.985], [2.86, 10.194, 20.333], [5.838, 8.339, 24.513], [5.511, 3.084, 22.695], [6.944, 3.509, 18.445], [9.416, 1.346, 20.795], [3.684, 7.867, 16.186], [5.287, 4.694, 18.964], [2.987, 6.587, 22.497], [1.541, 4.917, 20.783], [5.513, 6.587, 22.698], [4.396, 1.335, 22.985], [0.588, 4.838, 24.51], [8.711, 8.272, 17.329], [8.237, 10.086, 22.502], [6.984, 10.086, 24.085], [9.647, 4.836, 22.985], [8.279, 8.336, 24.458], [7.557, 6.727, 16.682], [0.588, 8.333, 24.511], [2.711, 6.601, 20.434], [10.393, 8.296, 18.888], [1.382, 8.361, 17.325], [1.649, 6.091, 18.593], [6.904, 1.366, 20.617], [7.477, 4.744, 16.346], [8.235, 6.586, 22.502], [0.263, 6.585, 22.691], [5.837, 4.836, 24.51], [9.33, 4.817, 20.863], [1.368, 3.137, 18.935], [4.4, 4.835, 22.981], [5.835, 1.335, 24.511], [2.982, 3.081, 22.498], [3.028, 1.337, 24.461], [4.166, 5.054, 17.007], [8.233, 3.089, 22.501], [1.559, 8.37, 20.123], [5.515, 10.087, 22.692], [8.385, 3.226, 17.049], [2.563, 4.984, 12.139], [1.512, 0.258, 15.669], [2.586, 9.765, 17.006], [6.594, 10.221, 15.495], [6.774, 7.474, 14.953], [6.737, 9.957, 18.816], [10.019, 4.558, 16.761], [9.36, 6.565, 15.147], [4.1, 4.924, 20.768], [10.336, 1.035, 15.331], [7.691, 9.98, 17.163], [8.429, 7.873, 13.704], [7.254, 1.228, 14.204], [4.079, 10.259, 15.787], [3.885, 9.584, 18.528], [0.642, 6.683, 12.606], [6.703, 6.512, 18.611], [5.174, 8.81, 15.289], [1.543, 1.259, 20.631], [6.111, 8.394, 17.072], [8.624, 2.433, 15.139], [1.504, 6.038, 15.912], [0.561, 4.605, 14.169], [9.407, 10.186, 18.771], [2.908, 6.347, 17.12]]}, "structure_after_r2SCAN": {"cell_angstrom": [10.5, 10.5, 30.0], "elements": "O O O Si O O Si Si O O O O O O Si O O Si Si O O O Si O O Si Si Si Si O O O Si Si O O O O O O O O O Si O Si O O O O O O Si Si Si O Si O Si O Si O O Si O Si Si O O O O O O O Hf O O O Hf O O O Hf O O O O Hf Hf Hf O Hf Hf Hf O Hf Hf O Hf O Hf Hf O O O Hf Hf O O O O O Hf O O O Hf O O O Hf Hf O Hf O Hf Hf O O O O O O O O O Hf O O O O O O O Ta O O Ta O O O O O O Ta Ta In In O O O O Ta O O O O O O Ta", "tags": "00101011101100111000011000001111010101111000110011001100011111110000110021212221121112122211212111211121221221111212221222212111111222112222121211111111111111111111111111", "positions_angstrom": [[1.993, 1.491, 9.082], [4.124, 2.274, 7.685], [2.233, 8.853, 12.626], [9.264, 4.665, 6.16], [8.671, 8.656, 10.012], [5.684, 2.677, 5.653], [4.913, 10.156, 9.742], [3.792, 4.342, 11.319], [8.807, 0.544, 10.854], [8.797, 4.752, 7.715], [7.217, 7.723, 12.049], [0.279, 5.759, 9.806], [2.145, 7.383, 8.145], [10.11, 0.345, 8.837], [6.558, 5.608, 10.46], [9.236, 10.591, 15.659], [4.797, 1.198, 10.288], [0.971, 0.713, 8.074], [4.201, 2.12, 6.079], [4.209, 0.537, 5.717], [8.827, 8.846, 6.17], [4.06, 3.038, 12.203], [8.768, 10.184, 9.437], [0.707, 1.694, 6.791], [6.186, 9.282, 6.15], [2.077, 8.446, 6.912], [9.853, 7.606, 6.48], [4.667, 9.713, 6.538], [4.774, 1.631, 11.891], [4.722, 8.816, 13.376], [8.163, 5.524, 10.988], [6.545, 4.49, 9.286], [0.854, 7.152, 9.109], [9.612, 4.83, 10.547], [7.365, 2.613, 7.784], [5.165, 5.268, 11.282], [4.688, 10.034, 8.126], [3.905, 9.252, 10.682], [10.163, 9.164, 12.375], [1.058, 8.194, 10.332], [3.784, 0.546, 12.592], [10.065, 7.369, 8.106], [2.804, 2.816, 5.506], [7.881, 3.848, 8.702], [6.253, 1.745, 12.462], [0.081, 5.733, 15.423], [1.689, 9.894, 7.517], [1.978, 3.761, 7.783], [10.456, 4.303, 11.809], [6.441, 7.058, 9.741], [3.549, 8.567, 6.237], [7.71, 10.076, 8.173], [3.689, 9.464, 12.293], [0.998, 5.196, 12.658], [2.926, 2.761, 8.652], [8.186, 3.61, 5.487], [1.425, 3.113, 6.398], [6.349, 9.631, 10.277], [9.338, 10.621, 12.325], [8.072, 10.16, 13.223], [7.175, 8.26, 10.558], [10.112, 1.248, 13.192], [7.669, 1.746, 17.12], [0.931, 8.234, 11.935], [9.304, 6.249, 5.744], [7.235, 2.443, 6.162], [7.643, 9.903, 6.563], [7.726, 0.898, 5.871], [9.036, 3.498, 9.795], [3.396, 3.755, 9.854], [0.268, 4.088, 5.827], [0.856, 7.983, 5.928], [8.237, 5.227, 24.33], [9.36, 8.76, 20.598], [1.693, 3.474, 23.954], [3.992, 1.638, 20.725], [8.235, 1.728, 24.326], [0.222, 10.475, 22.569], [9.608, 8.724, 22.856], [4.128, 3.52, 18.803], [9.274, 3.505, 18.786], [0.22, 3.476, 22.567], [5.428, 8.681, 19.058], [4.053, 7.124, 18.729], [9.48, 6.867, 18.794], [2.944, 10.482, 22.371], [4.084, 8.778, 20.714], [1.694, 10.475, 23.956], [1.694, 6.974, 23.95], [6.944, 6.975, 23.958], [6.703, 5.226, 20.478], [2.827, 3.382, 20.254], [4.36, 8.727, 22.853], [7.938, 10.618, 20.334], [2.988, 8.727, 24.322], [0.161, 1.836, 19.005], [7.951, 6.884, 20.279], [6.824, 8.628, 20.499], [6.94, 3.474, 23.955], [1.64, 0.552, 18.28], [7.781, 3.461, 20.286], [0.173, 5.134, 19.144], [0.545, 1.726, 24.382], [10.268, 2.322, 16.862], [2.988, 5.224, 24.321], [9.608, 1.725, 22.855], [2.826, 10.571, 20.211], [5.797, 8.729, 24.383], [5.47, 3.474, 22.565], [6.926, 3.903, 18.337], [9.375, 1.721, 20.669], [3.677, 8.246, 16.089], [5.255, 5.073, 18.845], [2.946, 6.977, 22.367], [1.486, 5.306, 20.655], [5.472, 6.977, 22.568], [4.355, 1.724, 22.855], [0.547, 5.228, 24.38], [8.71, 8.65, 17.189], [8.196, 10.475, 22.372], [6.943, 10.475, 23.955], [9.606, 5.226, 22.855], [8.238, 8.725, 24.328], [7.57, 7.059, 16.609], [0.547, 8.722, 24.381], [2.674, 6.963, 20.305], [10.359, 8.713, 18.765], [1.407, 8.671, 17.208], [1.68, 6.385, 18.447], [6.86, 1.761, 20.497], [7.515, 5.088, 16.208], [8.194, 6.975, 22.372], [0.222, 6.974, 22.561], [5.796, 5.225, 24.38], [9.289, 5.199, 20.718], [1.333, 3.495, 18.822], [4.359, 5.225, 22.851], [5.794, 1.724, 24.381], [2.941, 3.471, 22.368], [2.986, 1.727, 24.331], [4.23, 5.468, 16.871], [8.192, 3.479, 22.371], [1.533, 8.718, 19.985], [5.474, 10.476, 22.562], [8.378, 3.563, 16.945], [2.528, 5.084, 12.082], [1.499, 0.611, 15.569], [2.575, 10.112, 16.888], [6.602, 10.556, 15.394], [6.782, 7.776, 14.902], [6.691, 10.348, 18.699], [10.052, 4.928, 16.741], [9.404, 6.844, 15.061], [4.063, 5.302, 20.637], [10.345, 1.433, 15.208], [7.673, 10.344, 17.065], [8.404, 8.053, 13.616], [7.343, 1.496, 14.086], [4.077, 10.606, 15.671], [3.865, 9.982, 18.413], [0.585, 6.784, 12.55], [6.693, 6.882, 18.503], [5.185, 9.156, 15.213], [1.504, 1.627, 20.506], [6.101, 8.753, 16.979], [8.652, 2.794, 14.991], [1.548, 6.355, 15.744], [0.559, 4.765, 14.17], [9.335, 10.586, 18.622], [2.913, 6.708, 16.992]]}, "run_times": ["melt and quench of 2 cells with the learned potential PET-MAD, 64 runs (170 atoms): 2,376 to 5,275 s each on 4 vCPUs (AMD EPYC, Intel Xeon).", "r²SCAN relaxation, 128 runs (170 atoms): 103 to 959 s each on 16 vCPUs (AMD EPYC, Intel Xeon).", "HSE06 single point, 4 runs (170 atoms): 453 to 756 s each on 16 vCPUs (AMD EPYC, Intel Xeon)."]}